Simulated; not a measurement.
{"material": "amorphous Si₁O₀.₈N₀.₈ on InP", "family": "amorphous insulators on silicon, germanium and other cubic channels", "design": {"channel": "InP", "host": "Si", "guest": null, "share": 0.3, "nitrogen": 0.5}, "what": "one periodic stack of amorphous Si₁O₀.₈N₀.₈ and InP(001), with two interfaces", "formula": "In48N58O59P40Si67", "method": "A stack is periodic, with two abrupt interfaces on InP(001), and has no native oxide, interlayer, hydrogen or fixed charge. Both of the channel's faces end in In. The insulator has just enough extra anions to take the electrons of the faces' cut bonds. The insulator was melted and quenched between the faces by the learned potential PET-MAD, with every mass set to 25 u, under restraints that keep the channel whole, its back bonds free of anions, the anions apart and the film unpolarised. Then r²SCAN relaxed it for up to about eight steps at one k-point, with the channel's inner planes held, and lined up the two sides by the potentials at their atoms. The insulator's edges are medians over 5 cells of the glass alone, which PET-MAD quenched and r²SCAN relaxed. They are from PBE0 with 1/ε∞ of exact exchange, in one snapshot of PET-MAD's zero-point and 300 K vibrations. The channel's edges are HSE06's at r²SCAN's lattice, with the valence edge raised as spin–orbit coupling raises r²SCAN's. The code is our DFT code, but for the channel's lattice and spin–orbit shift and the glass's ε∞, which are VASP's.", "check_against_measurements": {"summary": "This method failed its check, against internal photoemission from one group on 12 channels and photoemission from seven groups on silicon. Between channels, a change in the insulator's conduction edge over the channel's valence edge was 0.68 eV off (root mean square), where 0.5 was allowed and predicting no change gives 0.70. A change of insulator was 0.69 eV off for electrons, against 0.64, and 0.87 for holes, against 0.92. Without silica, both were about twice as far off as predicting no change. Against internal photoemission, the conduction edges of insulators other than silica lay 0.5 eV too low on silicon, on average, and 0.5 eV too high on germanium. Barriers for holes were 0.7 eV too high on average, and Al₂O₃'s and HfO₂'s on silicon 0.9 to 2.3 eV too high. Nine of the alloy channels weren't compared, SiGe among them. The channel's gap, which the barrier for electrons subtracts, is unchecked, as are the density, the permittivity and the bonds.", "properties": {}}, "caveats": ["The potential feels no long-range field, and it sets where the ions near the interface end up, and so the interface's dipole. Melting eight pairs again in r²SCAN moved their mean barriers by up to 0.7 eV, and the standard errors leave that out.", "A stack has a gap if r²SCAN gives it over 0.3 eV at its one k-point. The others are averaged in, and the mean is unsound if they are the majority.", "By our own rule, a cell is partly crystallised if its cations' strongest Bragg peak is over half a perfect crystal's. Glassy ones have 0.15 to 0.4 of it, and some lie between.", "The hybrid's gaps of these glasses can miss those of real films by about 2 eV either way. Silica's is 9.9 eV against a measured 8.9 (Afanas'ev and Stesmans, 2000)."], "this_stack": {"electron_barrier_ev": null, "hole_barrier_ev": null, "r2scan_gap_at_one_k_point_ev": 0.091}, "mean_of_all_stacks": {"electron_barrier_ev": null, "hole_barrier_ev": null, "percent_with_a_gap": 20.0}, "partly_crystallised": false, "strongest_bragg_peak_of_the_cations": 0.199, "mean_atom_of_the_channel_faces": {"bonds_to_insulator_anions": 1.75, "bonds_to_insulator_cations": 0.375, "bonds_along_the_face": 0.25, "share_with_under_four_bonds": 0.188}, "largest_force_left_ev_angstrom": 0.055, "quench_ps": 13.8, "structure_from_learned_potential": {"lattice_angstrom": [[11.81, 0.0, 0.0], [0.0, 11.81, 0.0], [0.0, 0.0, 33.761]], "sites_fractional": [["In", 0.9549, 0.9806, 0.4377], ["In", 0.2296, 0.265, 0.4212], ["In", 0.9904, 0.493, 0.431], ["In", 0.296, 0.7773, 0.4425], ["In", 0.4972, 0.0486, 0.4351], ["In", 0.7523, 0.2645, 0.4304], ["In", 0.4869, 0.4853, 0.442], ["In", 0.8131, 0.7777, 0.4487], ["P", 0.1101, 0.39, 0.3827], ["P", 0.3594, 0.1298, 0.3885], ["P", 0.1336, 0.8781, 0.4023], ["P", 0.3849, 0.6287, 0.3971], ["P", 0.6125, 0.3791, 0.3923], ["P", 0.8685, 0.1258, 0.3881], ["P", 0.6316, 0.8913, 0.397], ["P", 0.8783, 0.6387, 0.3926], ["In", 0.9921, 0.2429, 0.3458], ["In", 0.2411, 0.9896, 0.3491], ["In", 0.0094, 0.7561, 0.351], ["In", 0.2607, 0.5138, 0.3485], ["In", 0.4996, 0.2508, 0.3476], ["In", 0.7457, 0.9977, 0.348], ["In", 0.5133, 0.7626, 0.3523], ["In", 0.7516, 0.5056, 0.3508], ["P", 0.125, 0.125, 0.3061], ["P", 0.375, 0.375, 0.3061], ["P", 0.125, 0.625, 0.3061], ["P", 0.375, 0.875, 0.3061], ["P", 0.625, 0.125, 0.3061], ["P", 0.875, 0.375, 0.3061], ["P", 0.625, 0.625, 0.3061], ["P", 0.875, 0.875, 0.3061], ["In", 0.0, 0.0, 0.2623], ["In", 0.25, 0.25, 0.2623], ["In", 0.0, 0.5, 0.2623], ["In", 0.25, 0.75, 0.2623], ["In", 0.5, 0.0, 0.2623], ["In", 0.75, 0.25, 0.2623], ["In", 0.5, 0.5, 0.2623], ["In", 0.75, 0.75, 0.2623], ["P", 0.125, 0.375, 0.2186], ["P", 0.375, 0.125, 0.2186], ["P", 0.125, 0.875, 0.2186], ["P", 0.375, 0.625, 0.2186], ["P", 0.625, 0.375, 0.2186], ["P", 0.875, 0.125, 0.2186], ["P", 0.625, 0.875, 0.2186], ["P", 0.875, 0.625, 0.2186], ["In", 0.0, 0.25, 0.1749], ["In", 0.25, 0.0, 0.1749], ["In", 0.0, 0.75, 0.1749], ["In", 0.25, 0.5, 0.1749], ["In", 0.5, 0.25, 0.1749], ["In", 0.75, 0.0, 0.1749], ["In", 0.5, 0.75, 0.1749], ["In", 0.75, 0.5, 0.1749], ["P", 0.125, 0.125, 0.1312], ["P", 0.375, 0.375, 0.1312], ["P", 0.125, 0.625, 0.1312], ["P", 0.375, 0.875, 0.1312], ["P", 0.625, 0.125, 0.1312], ["P", 0.875, 0.375, 0.1312], ["P", 0.625, 0.625, 0.1312], ["P", 0.875, 0.875, 0.1312], ["In", 0.0091, 0.9956, 0.0886], ["In", 0.259, 0.2415, 0.0865], ["In", 0.0095, 0.4943, 0.0877], ["In", 0.2516, 0.7455, 0.0872], ["In", 0.4999, 0.0041, 0.0872], ["In", 0.7601, 0.2432, 0.0884], ["In", 0.5039, 0.5, 0.0879], ["In", 0.7572, 0.7429, 0.087], ["P", 0.1286, 0.3623, 0.0418], ["P", 0.4008, 0.1454, 0.0398], ["P", 0.1459, 0.8875, 0.0452], ["P", 0.3876, 0.6265, 0.0401], ["P", 0.6514, 0.3885, 0.0487], ["P", 0.9012, 0.1323, 0.0445], ["P", 0.6247, 0.8679, 0.0458], ["P", 0.8994, 0.6312, 0.0444], ["In", 0.0095, 0.2452, 0.9886], ["In", 0.3029, 0.9931, 0.9968], ["In", 0.0134, 0.7756, 0.0016], ["In", 0.2734, 0.4774, 0.0061], ["In", 0.5504, 0.2896, 0.9939], ["In", 0.7532, 0.0096, 0.0144], ["In", 0.4625, 0.802, 0.9978], ["In", 0.7997, 0.4769, 0.0041], ["O", 0.3879, 0.5549, 0.7772], ["O", 0.7406, 0.717, 0.8566], ["O", 0.1817, 0.6843, 0.8042], ["Si", 0.0416, 0.3549, 0.5132], ["Si", 0.6586, 0.646, 0.5077], ["N", 0.7, 0.0733, 0.555], ["O", 0.5924, 0.2918, 0.781], ["Si", 0.9284, 0.8552, 0.7227], ["Si", 0.856, 0.4012, 0.7173], ["O", 0.0525, 0.111, 0.6343], ["Si", 0.4992, 0.6463, 0.7855], ["Si", 0.4377, 0.3959, 0.9255], ["Si", 0.2886, 0.3509, 0.497], ["Si", 0.3298, 0.3893, 0.8503], ["N", 0.742, 0.1945, 0.9082], ["N", 0.5053, 0.7639, 0.6204], ["Si", 0.0632, 0.0711, 0.6797], ["O", 0.9066, 0.4121, 0.5907], ["Si", 0.9446, 0.9779, 0.8471], ["O", 0.332, 0.9083, 0.6489], ["O", 0.3123, 0.4823, 0.5108], ["Si", 0.967, 0.2962, 0.7709], ["Si", 0.0861, 0.3117, 0.6879], ["Si", 0.8398, 0.4964, 0.4922], ["Si", 0.2844, 0.6035, 0.8152], ["Si", 0.8288, 0.3378, 0.5603], ["Si", 0.3883, 0.7723, 0.6513], ["O", 0.9637, 0.1584, 0.7757], ["Si", 0.1928, 0.943, 0.8573], ["O", 0.4707, 0.2598, 0.9272], ["N", 0.5364, 0.842, 0.856], ["Si", 0.8944, 0.6504, 0.7462], ["N", 0.7681, 0.2854, 0.8359], ["Si", 0.695, 0.1064, 0.9414], ["O", 0.8633, 0.9739, 0.8077], ["N", 0.8268, 0.3446, 0.6693], ["N", 0.071, 0.6129, 0.6242], ["Si", 0.0924, 0.4617, 0.7571], ["O", 0.9004, 0.3814, 0.8868], ["O", 0.2056, 0.6034, 0.5627], ["O", 0.6702, 0.163, 0.9859], ["Si", 0.6393, 0.1648, 0.5888], ["Si", 0.5498, 0.8679, 0.4885], ["Si", 0.5501, 0.0718, 0.665], ["Si", 0.2796, 0.3453, 0.6336], ["Si", 0.6289, 0.7669, 0.8816], ["N", 0.6483, 0.6715, 0.5598], ["O", 0.258, 0.3092, 0.8807], ["Si", 0.8645, 0.0621, 0.771], ["Si", 0.7302, 0.6253, 0.8209], ["Si", 0.2011, 0.2222, 0.5617], ["O", 0.0971, 0.4298, 0.9207], ["Si", 0.2029, 0.5998, 0.6118], ["N", 0.0712, 0.9332, 0.8356], ["O", 0.7792, 0.862, 0.5522], ["N", 0.9727, 0.9736, 0.6985], ["N", 0.0042, 0.3795, 0.7235], ["O", 0.3069, 0.871, 0.5698], ["N", 0.4281, 0.7749, 0.7816], ["N", 0.8544, 0.5675, 0.6421], ["O", 0.2087, 0.8376, 0.8915], ["Si", 0.6222, 0.8114, 0.6486], ["O", 0.154, 0.3313, 0.4791], ["Si", 0.8178, 0.8893, 0.9266], ["O", 0.4171, 0.661, 0.5574], ["Si", 0.402, 0.054, 0.8281], ["Si", 0.9467, 0.6292, 0.6101], ["Si", 0.529, 0.6441, 0.7046], ["O", 0.6266, 0.4041, 0.6573], ["N", 0.2218, 0.4789, 0.7378], ["Si", 0.819, 0.1915, 0.8698], ["O", 0.3524, 0.9365, 0.7281], ["Si", 0.3692, 0.2588, 0.6914], ["Si", 0.3012, 0.6045, 0.53], ["O", 0.507, 0.5326, 0.6137], ["O", 0.1162, 0.1103, 0.5597], ["O", 0.6883, 0.4496, 0.8956], ["O", 0.5812, 0.6357, 0.7482], ["O", 0.4418, 0.8882, 0.4584], ["O", 0.7957, 0.6665, 0.7815], ["Si", 0.5287, 0.6505, 0.5901], ["Si", 0.8929, 0.1547, 0.4979], ["Si", 0.4174, 0.8138, 0.8326], ["Si", 0.8452, 0.6588, 0.9427], ["N", 0.863, 0.7381, 0.7041], ["Si", 0.1921, 0.3322, 0.9225], ["O", 0.822, 0.4257, 0.449], ["Si", 0.457, 0.2547, 0.7802], ["N", 0.7535, 0.1697, 0.4825], ["Si", 0.4583, 0.2056, 0.5295], ["O", 0.9267, 0.116, 0.8603], ["Si", 0.1659, 0.8468, 0.9356], ["O", 0.4392, 0.1139, 0.8689], ["Si", 0.4879, 0.5887, 0.8649], ["Si", 0.7837, 0.6769, 0.6676], ["O", 0.9137, 0.0196, 0.5891], ["N", 0.7572, 0.4269, 0.528], ["O", 0.6566, 0.9547, 0.4861], ["Si", 0.4977, 0.4499, 0.6544], ["N", 0.9857, 0.4783, 0.4957], ["N", 0.4297, 0.4575, 0.8796], ["O", 0.1457, 0.7357, 0.9605], ["N", 0.2284, 0.2981, 0.68], ["O", 0.7971, 0.5102, 0.832], ["O", 0.0371, 0.1887, 0.7011], ["Si", 0.9591, 0.4386, 0.926], ["N", 0.3765, 0.6706, 0.8463], ["N", 0.456, 0.5191, 0.697], ["Si", 0.7815, 0.4093, 0.863], ["N", 0.4183, 0.1149, 0.6824], ["N", 0.533, 0.4537, 0.9561], ["Si", 0.3508, 0.803, 0.7394], ["O", 0.6112, 0.7491, 0.4794], ["N", 0.0586, 0.3743, 0.7956], ["N", 0.6398, 0.6854, 0.6769], ["O", 0.3038, 0.3985, 0.9477], ["N", 0.1068, 0.9078, 0.606], ["O", 0.3934, 0.3276, 0.8152], ["O", 0.1294, 0.3412, 0.5498], ["N", 0.5727, 0.5365, 0.4947], ["Si", 0.707, 0.3004, 0.6437], ["N", 0.8226, 0.3284, 0.7586], ["O", 0.0405, 0.3812, 0.6486], ["O", 0.2628, 0.4817, 0.6244], ["N", 0.521, 0.3289, 0.5214], ["O", 0.7417, 0.1266, 0.776], ["O", 0.8906, 0.0236, 0.5154], ["O", 0.9365, 0.5771, 0.9223], ["Si", 0.9126, 0.4276, 0.6392], ["N", 0.5156, 0.1129, 0.4951], ["O", 0.1943, 0.0378, 0.6881], ["N", 0.7295, 0.282, 0.592], ["N", 0.1459, 0.9737, 0.955], ["N", 0.3118, 0.2316, 0.5246], ["Si", 0.3768, 0.7968, 0.5394], ["N", 0.4052, 0.3174, 0.7365], ["N", 0.9148, 0.3845, 0.9693], ["N", 0.4295, 0.1179, 0.7872], ["N", 0.0296, 0.5928, 0.7542], ["Si", 0.7243, 0.2601, 0.7873], ["N", 0.7886, 0.0028, 0.9542], ["N", 0.7543, 0.7793, 0.6279], ["N", 0.3255, 0.9316, 0.8333], ["N", 0.5806, 0.597, 0.8228], ["N", 0.3054, 0.7259, 0.5025], ["O", 0.3568, 0.3543, 0.4542], ["O", 0.8864, 0.6838, 0.5723], ["N", 0.7931, 0.6335, 0.4904], ["N", 0.3394, 0.0795, 0.9422], ["Si", 0.6163, 0.4206, 0.5187], ["Si", 0.3585, 0.4619, 0.7345], ["N", 0.4175, 0.335, 0.651], ["N", 0.5647, 0.6425, 0.9032], ["N", 0.8715, 0.99, 0.7262], ["O", 0.8282, 0.5348, 0.7216], ["N", 0.9907, 0.7929, 0.7605], ["N", 0.9257, 0.2679, 0.5283], ["Si", 0.6302, 0.5337, 0.9298], ["N", 0.8915, 0.7871, 0.9534], ["O", 0.4936, 0.8621, 0.532], ["O", 0.5672, 0.058, 0.9299], ["Si", 0.452, 0.121, 0.9167], ["O", 0.1976, 0.0659, 0.881], ["Si", 0.822, 0.9919, 0.5559], ["O", 0.5069, 0.1668, 0.5738], ["Si", 0.108, 0.7138, 0.7633], ["Si", 0.6548, 0.0862, 0.5051], ["Si", 0.7647, 0.7495, 0.579], ["O", 0.6955, 0.8267, 0.9182], ["Si", 0.0528, 0.033, 0.595], ["O", 0.2185, 0.7617, 0.7374], ["Si", 0.2293, 0.8538, 0.61], ["N", 0.7317, 0.592, 0.9591], ["N", 0.6356, 0.1672, 0.6418], ["Si", 0.201, 0.0872, 0.9285], ["N", 0.4224, 0.7442, 0.699], ["N", 0.1386, 0.2137, 0.9432], ["Si", 0.3237, 0.003, 0.6882], ["N", 0.272, 0.7211, 0.6276], ["N", 0.2623, 0.239, 0.6037], ["N", 0.5842, 0.9403, 0.6635], ["O", 0.9893, 0.1434, 0.4642], ["O", 0.8807, 0.9147, 0.8848], ["O", 0.2453, 0.4853, 0.8335]]}, "structure_after_r2scan": {"lattice_angstrom": [[11.81, 0.0, 0.0], [0.0, 11.81, 0.0], [0.0, 0.0, 33.761]], "sites_fractional": [["In", 0.9429, 0.9698, 0.4383], ["In", 0.2179, 0.2547, 0.422], ["In", 0.9779, 0.4816, 0.4342], ["In", 0.2798, 0.7669, 0.4435], ["In", 0.486, 0.0365, 0.4356], ["In", 0.7404, 0.2528, 0.4313], ["In", 0.468, 0.4736, 0.4429], ["In", 0.7986, 0.7661, 0.4495], ["P", 0.1027, 0.3865, 0.3845], ["P", 0.3528, 0.1249, 0.3886], ["P", 0.1247, 0.8736, 0.4023], ["P", 0.3761, 0.6232, 0.3979], ["P", 0.6026, 0.3728, 0.3938], ["P", 0.8632, 0.1211, 0.3887], ["P", 0.6259, 0.8866, 0.3984], ["P", 0.8731, 0.6302, 0.3938], ["In", 0.9878, 0.2385, 0.3463], ["In", 0.236, 0.9841, 0.3491], ["In", 0.0037, 0.7504, 0.3518], ["In", 0.2547, 0.5082, 0.3491], ["In", 0.4942, 0.2458, 0.3477], ["In", 0.7407, 0.9925, 0.3483], ["In", 0.5081, 0.7575, 0.3533], ["In", 0.7453, 0.4989, 0.3519], ["P", 0.125, 0.125, 0.3061], ["P", 0.375, 0.375, 0.3061], ["P", 0.125, 0.625, 0.3061], ["P", 0.375, 0.875, 0.3061], ["P", 0.625, 0.125, 0.3061], ["P", 0.875, 0.375, 0.3061], ["P", 0.625, 0.625, 0.3061], ["P", 0.875, 0.875, 0.3061], ["In", 0.0, 0.0, 0.2623], ["In", 0.25, 0.25, 0.2623], ["In", 0.0, 0.5, 0.2623], ["In", 0.25, 0.75, 0.2623], ["In", 0.5, 0.0, 0.2623], ["In", 0.75, 0.25, 0.2623], ["In", 0.5, 0.5, 0.2623], ["In", 0.75, 0.75, 0.2623], ["P", 0.125, 0.375, 0.2186], ["P", 0.375, 0.125, 0.2186], ["P", 0.125, 0.875, 0.2186], ["P", 0.375, 0.625, 0.2186], ["P", 0.625, 0.375, 0.2186], ["P", 0.875, 0.125, 0.2186], ["P", 0.625, 0.875, 0.2186], ["P", 0.875, 0.625, 0.2186], ["In", 0.0, 0.25, 0.1749], ["In", 0.25, 0.0, 0.1749], ["In", 0.0, 0.75, 0.1749], ["In", 0.25, 0.5, 0.1749], ["In", 0.5, 0.25, 0.1749], ["In", 0.75, 0.0, 0.1749], ["In", 0.5, 0.75, 0.1749], ["In", 0.75, 0.5, 0.1749], ["P", 0.125, 0.125, 0.1312], ["P", 0.375, 0.375, 0.1312], ["P", 0.125, 0.625, 0.1312], ["P", 0.375, 0.875, 0.1312], ["P", 0.625, 0.125, 0.1312], ["P", 0.875, 0.375, 0.1312], ["P", 0.625, 0.625, 0.1312], ["P", 0.875, 0.875, 0.1312], ["In", 0.0097, 0.9939, 0.089], ["In", 0.2566, 0.2441, 0.0861], ["In", 0.0088, 0.4938, 0.0873], ["In", 0.2533, 0.7431, 0.0866], ["In", 0.499, 0.0039, 0.0867], ["In", 0.7589, 0.2427, 0.0889], ["In", 0.5013, 0.501, 0.0875], ["In", 0.756, 0.7419, 0.0874], ["P", 0.124, 0.3612, 0.041], ["P", 0.3899, 0.1377, 0.0392], ["P", 0.1372, 0.8787, 0.0447], ["P", 0.3858, 0.6248, 0.0384], ["P", 0.6397, 0.3782, 0.0492], ["P", 0.8956, 0.1266, 0.0453], ["P", 0.6203, 0.8628, 0.0462], ["P", 0.889, 0.6221, 0.0441], ["In", 0.999, 0.2375, 0.9902], ["In", 0.2885, 0.9794, 0.9974], ["In", 0.9986, 0.7657, 0.0016], ["In", 0.2647, 0.4797, 0.0039], ["In", 0.5317, 0.275, 0.9963], ["In", 0.7465, 0.0065, 0.0152], ["In", 0.4629, 0.8023, 0.9959], ["In", 0.7846, 0.4651, 0.005], ["O", 0.3626, 0.5364, 0.7785], ["O", 0.7156, 0.6975, 0.8586], ["O", 0.1572, 0.6651, 0.8044], ["Si", 0.02, 0.3378, 0.515], ["Si", 0.6365, 0.6316, 0.5086], ["N", 0.6786, 0.058, 0.556], ["O", 0.5661, 0.2715, 0.7821], ["Si", 0.915, 0.834, 0.7234], ["Si", 0.8267, 0.3759, 0.7175], ["O", 0.0226, 0.0968, 0.6348], ["Si", 0.4759, 0.626, 0.7865], ["Si", 0.4166, 0.3752, 0.9259], ["Si", 0.2674, 0.3363, 0.4994], ["Si", 0.306, 0.3718, 0.8514], ["N", 0.7088, 0.1782, 0.9084], ["N", 0.483, 0.7466, 0.6215], ["Si", 0.0377, 0.0579, 0.6797], ["O", 0.8811, 0.3965, 0.5922], ["Si", 0.9172, 0.9553, 0.8488], ["O", 0.307, 0.8901, 0.6507], ["O", 0.2878, 0.4673, 0.5138], ["Si", 0.9383, 0.2847, 0.7734], ["Si", 0.0603, 0.2966, 0.6901], ["Si", 0.8194, 0.4833, 0.4934], ["Si", 0.2596, 0.5843, 0.8161], ["Si", 0.8049, 0.3219, 0.5613], ["Si", 0.3665, 0.7545, 0.6525], ["O", 0.9403, 0.1463, 0.7787], ["Si", 0.1703, 0.922, 0.8581], ["O", 0.4475, 0.2399, 0.9268], ["N", 0.511, 0.823, 0.8587], ["Si", 0.8559, 0.6157, 0.7461], ["N", 0.7456, 0.2685, 0.837], ["Si", 0.6692, 0.0894, 0.9426], ["O", 0.8423, 0.9522, 0.8076], ["N", 0.8005, 0.3245, 0.6696], ["N", 0.047, 0.5953, 0.6268], ["Si", 0.0602, 0.4515, 0.7596], ["O", 0.8777, 0.369, 0.8889], ["O", 0.1805, 0.5919, 0.5643], ["O", 0.652, 0.1494, 0.9871], ["Si", 0.6147, 0.1476, 0.5896], ["Si", 0.5262, 0.854, 0.4902], ["Si", 0.5222, 0.0541, 0.6655], ["Si", 0.2525, 0.3269, 0.6347], ["Si", 0.6038, 0.7477, 0.8838], ["N", 0.6252, 0.6542, 0.5613], ["O", 0.2351, 0.2903, 0.8814], ["Si", 0.8431, 0.0489, 0.774], ["Si", 0.7047, 0.6061, 0.8229], ["Si", 0.1775, 0.2019, 0.5631], ["O", 0.0774, 0.4142, 0.9219], ["Si", 0.1785, 0.5828, 0.6132], ["N", 0.0443, 0.9094, 0.8392], ["O", 0.7544, 0.8447, 0.5533], ["N", 0.9352, 0.9608, 0.6974], ["N", 0.9756, 0.3631, 0.7257], ["O", 0.281, 0.8542, 0.5717], ["N", 0.4099, 0.757, 0.7825], ["N", 0.8311, 0.5515, 0.6441], ["O", 0.1905, 0.8172, 0.892], ["Si", 0.5978, 0.7943, 0.6502], ["O", 0.1334, 0.318, 0.4811], ["Si", 0.7928, 0.872, 0.9282], ["O", 0.3932, 0.6464, 0.5586], ["Si", 0.3768, 0.0356, 0.8286], ["Si", 0.9236, 0.6121, 0.6115], ["Si", 0.5062, 0.6236, 0.7055], ["O", 0.5993, 0.3856, 0.6591], ["N", 0.1915, 0.4611, 0.7418], ["Si", 0.7875, 0.1694, 0.8705], ["O", 0.3207, 0.9158, 0.7298], ["Si", 0.3423, 0.2408, 0.6928], ["Si", 0.2758, 0.5912, 0.5315], ["O", 0.4811, 0.5155, 0.6148], ["O", 0.0935, 0.0889, 0.5609], ["O", 0.665, 0.4327, 0.8969], ["O", 0.5566, 0.6097, 0.7492], ["O", 0.4236, 0.8774, 0.4585], ["O", 0.771, 0.649, 0.783], ["Si", 0.5048, 0.6332, 0.5912], ["Si", 0.872, 0.138, 0.4995], ["Si", 0.395, 0.7948, 0.8336], ["Si", 0.8216, 0.6452, 0.9441], ["N", 0.8413, 0.7183, 0.7079], ["Si", 0.1711, 0.315, 0.9232], ["O", 0.8069, 0.4152, 0.4498], ["Si", 0.4298, 0.237, 0.781], ["N", 0.7341, 0.1524, 0.4823], ["Si", 0.4366, 0.1908, 0.5312], ["O", 0.8949, 0.0931, 0.8614], ["Si", 0.1449, 0.8275, 0.9358], ["O", 0.4184, 0.0912, 0.8695], ["Si", 0.4634, 0.5704, 0.8662], ["Si", 0.7607, 0.6619, 0.6686], ["O", 0.8905, 0.9972, 0.5902], ["N", 0.7353, 0.4115, 0.5287], ["O", 0.6337, 0.9395, 0.4881], ["Si", 0.4701, 0.4318, 0.6554], ["N", 0.9652, 0.4629, 0.4986], ["N", 0.4063, 0.4393, 0.8806], ["O", 0.1298, 0.717, 0.9617], ["N", 0.2018, 0.2825, 0.6818], ["O", 0.7736, 0.492, 0.8331], ["O", 0.0115, 0.1724, 0.7029], ["Si", 0.9397, 0.4257, 0.9273], ["N", 0.3522, 0.6518, 0.847], ["N", 0.4269, 0.502, 0.6978], ["Si", 0.7596, 0.3923, 0.8648], ["N", 0.3905, 0.0962, 0.6841], ["N", 0.5103, 0.4333, 0.9575], ["Si", 0.3327, 0.7822, 0.74], ["O", 0.5834, 0.7335, 0.4814], ["N", 0.0216, 0.3697, 0.7991], ["N", 0.6186, 0.6688, 0.6791], ["O", 0.2836, 0.3797, 0.9482], ["N", 0.0828, 0.8912, 0.6106], ["O", 0.3686, 0.3104, 0.8161], ["O", 0.1053, 0.3204, 0.552], ["N", 0.5526, 0.5205, 0.4956], ["Si", 0.6792, 0.2832, 0.644], ["N", 0.7937, 0.3089, 0.7597], ["O", 0.0137, 0.3647, 0.6509], ["O", 0.2362, 0.4622, 0.6243], ["N", 0.4978, 0.3162, 0.5268], ["O", 0.7188, 0.1081, 0.7783], ["O", 0.8675, 0.0067, 0.5166], ["O", 0.9157, 0.564, 0.9251], ["Si", 0.8868, 0.4107, 0.6405], ["N", 0.496, 0.1028, 0.4958], ["O", 0.1654, 0.0182, 0.6892], ["N", 0.7036, 0.2658, 0.5927], ["N", 0.1197, 0.9534, 0.9547], ["N", 0.2898, 0.2158, 0.5267], ["Si", 0.3521, 0.7824, 0.5409], ["N", 0.3774, 0.301, 0.7377], ["N", 0.8988, 0.3719, 0.9711], ["N", 0.4022, 0.1003, 0.7878], ["N", 0.9975, 0.5864, 0.7554], ["Si", 0.6975, 0.2423, 0.7891], ["N", 0.7658, 0.9881, 0.9546], ["N", 0.7316, 0.7633, 0.6295], ["N", 0.3014, 0.912, 0.8336], ["N", 0.5566, 0.5776, 0.8242], ["N", 0.2821, 0.712, 0.5036], ["O", 0.339, 0.3422, 0.4571], ["O", 0.8628, 0.6664, 0.574], ["N", 0.7716, 0.6209, 0.4914], ["N", 0.3143, 0.0609, 0.9425], ["Si", 0.594, 0.4054, 0.5202], ["Si", 0.3288, 0.4454, 0.736], ["N", 0.3902, 0.3162, 0.652], ["N", 0.5388, 0.6239, 0.9051], ["N", 0.8588, 0.971, 0.7292], ["O", 0.7945, 0.5095, 0.7224], ["N", 0.0145, 0.8155, 0.756], ["N", 0.9022, 0.2517, 0.5299], ["Si", 0.607, 0.516, 0.9312], ["N", 0.8693, 0.7732, 0.9555], ["O", 0.4669, 0.8506, 0.5333], ["O", 0.5409, 0.039, 0.9335], ["Si", 0.4282, 0.102, 0.9174], ["O", 0.1736, 0.046, 0.8811], ["Si", 0.7986, 0.9742, 0.5568], ["O", 0.4823, 0.1447, 0.575], ["Si", 0.0919, 0.6992, 0.7624], ["Si", 0.6342, 0.0723, 0.5059], ["Si", 0.7411, 0.7327, 0.5803], ["O", 0.6716, 0.8045, 0.9212], ["Si", 0.0289, 0.0135, 0.5963], ["O", 0.2091, 0.7221, 0.7364], ["Si", 0.2059, 0.8363, 0.6124], ["N", 0.7087, 0.5762, 0.9604], ["N", 0.6088, 0.1499, 0.6427], ["Si", 0.1757, 0.0676, 0.9288], ["N", 0.4068, 0.7296, 0.6997], ["N", 0.1173, 0.1962, 0.9437], ["Si", 0.296, 0.9841, 0.6899], ["N", 0.2489, 0.7031, 0.6297], ["N", 0.233, 0.2175, 0.6063], ["N", 0.5602, 0.9235, 0.6653], ["O", 0.9726, 0.1289, 0.4674], ["O", 0.8492, 0.8927, 0.8851], ["O", 0.2202, 0.4671, 0.835]]}, "definitions": "The barrier for holes is the channel's valence edge less the insulator's, and that for electrons is the insulator's conduction edge less the channel's. By our own rule, the glass's valence edge passes over one filled level for every 20 anions, which in oxides usually puts it 0.2 to 0.7 eV under the highest, and with nitrogen can put it further. Its conduction edge passes over up to as many empty levels that are spread over fewer than ten atoms.", "notes_on_the_results": {"why_null": "Most of this design's stacks have no gap, so charge can cross their interfaces and pin the line-up. The mean barriers are left null, as are those of each stack with no gap."}, "run_times": ["r²SCAN and HSE06 on the channel's crystal in our DFT code (8 atoms): 28 s on 16 vCPUs (AMD EPYC).", "melt, quench and vibrations of the glass with PET-MAD, 6 runs (125 atoms): 1,807 to 3,124 s each on 4 vCPUs (AMD EPYC).", "r²SCAN relaxation of the glass in our DFT code, 5 runs (125 atoms): 89 to 434 s each on 16 vCPUs (AMD EPYC).", "levels of the glass in our DFT code, once with HSE06 and twice with dielectric-dependent PBE0, 5 runs (125 atoms): 281 to 481 s each on 16 vCPUs (AMD EPYC, Intel Xeon).", "r²SCAN relaxation of the glass in our DFT code, with no result: 279 s on 16 vCPUs (AMD EPYC).", "melt and quench of the insulator on the channel with PET-MAD, 10 runs (272 atoms): 718 to 1,257 s each on 16 vCPUs (Intel Xeon).", "r²SCAN relaxation of the stack in our DFT code, 10 runs (272 atoms): 244 to 571 s each on 16 vCPUs (AMD EPYC, Intel Xeon)."]}